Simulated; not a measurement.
{"formula": "Tl3La2NdTe6", "space_group": "C2/m", "property": "Bader charges", "method": {"name": "r²SCAN+rVV10, with Bader's analysis of the density", "program": "our DFT code", "known_error": "In our tests on ten compounds of lanthanides with 4f in the core, our DFT code's charge on the lanthanide was 0.03 to 0.08 e higher than VASP's, and no other element's differed by more."}, "notes": ["A Bader charge is not an oxidation state: in a salt it's usually smaller, and in an alloy it also counts how the atoms share the space.", "Our own script averages the atoms' charges, and gives any maximum of the density on a bond between two like atoms of a non-metal or metalloid to those atoms.", "The values leave out spin–orbit coupling.", "The remaining notes are on the crystal's structure and ground state.", "Nd is calculated as trivalent, with its 4f electrons held in the core, so their moment and levels are left out. Its PAW file is pslibrary's, regenerated with an added f projector that was set by agreement with VASP.", "Without spin–orbit coupling, a narrow gap in r²SCAN+rVV10 of a compound of Sb, Te, Hg or Tl can be too wide as well as too narrow.", "The ground state's values with spin–orbit coupling are our DFT code's without it, plus the changes that VASP finds in r²SCAN, since our DFT code can't add it with our PAW files that hold 4f electrons in the core."], "structure": {"cell": {"a": 7.964, "b": 13.793, "c": 8.476, "beta": 108.25}, "sites": [["Tl", "2a", 0, 0, 0], ["Tl", "4g", 0, 0.3325, 0], ["La", "4h", 0, 0.1665, 0.5], ["Nd", "2d", 0, 0.5, 0.5], ["Te", "4i", 0.2461, 0, 0.7257], ["Te", "8j", 0.2394, 0.3354, 0.7244]], "relaxed_in": "r²SCAN+rVV10", "starting_structure": "a calculated one from the Alexandria database"}, "values": {"mean_charges_e": {"Tl": 0.49, "La": 1.73, "Nd": 1.75, "Te": -1.11}, "mean_basin_volumes_Å3": {"Tl": 32.7, "La": 23.8, "Nd": 21.8, "Te": 45.8}}, "ground_state": {"method": "r²SCAN+rVV10", "program": "our DFT code", "energy_above_hull_meV_per_atom": 0, "magnetic_order_without_4f_moments": "none"}, "run_times": {"this_property": ["Our DFT code, r²SCAN+rVV10 single point with Bader charges (12 atoms, 100 k-points): 10 s on 16 vCPUs (AMD EPYC)."]}}